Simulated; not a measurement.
{"formula": "SrSnSi3O9", "space_group": "P-6c2", "property": "point defect", "of": {"defect": "Sn on Sr's site"}, "method": {"name": "HSE06 supercell at one k-point, with the atoms held where r²SCAN left them after a search in PBEsol, and corrected for its size", "program": "VASP 6.6.1, with our DFT code for the band gap and the permittivities, and pydefect 0.10.1 for the correction"}, "notes": ["Charges from +2 to −2 were calculated, in a supercell of 84 atoms whose images lie 9.9 Å apart. There, at one mean-value k-point, away from Γ, VASP relaxed 19 defect structures with PBEsol, and then, with r²SCAN, the best at each charge that the defect held. A relaxation stops, often at its first step in the second functional, once it is predicted to gain under 4 meV more in the first or 8 meV in the second, and that gain is counted. One that runs out of steps may have up to 50 meV left. The size correction (after Kumagai and Oba) uses a static permittivity of 7.2 to 7.6 by axis.", "Only the nearest neighbours are listed, so longer bonds may be left out.", "The remaining notes are on the crystal's structure and ground state.", "The gap in r²SCAN is typically 20 to 30% too narrow, by our tests."], "caution": "Some of these results are doubtful; see the notes after them.", "values": {"host_band_gap_eV": 5.73, "stable_charges": null, "transition_levels": [{"charges": "+2/0", "above_valence_band_eV": null, "below_conduction_band_eV": null}, {"charges": "0/-2", "above_valence_band_eV": null, "below_conduction_band_eV": null}]}, "structure": {"cell": {"a": 6.614, "c": 9.902}, "sites": [["Sr", "2a", 0, 0, 0], ["Sn", "2c", "1/3", "2/3", 0], ["Si", "6k", 0.4379, 0.0497, 0.25], ["O", "6k", 0.4157, 0.2852, 0.25], ["O", "12l", 0.0873, 0.3969, 0.1135]], "relaxed_in": "r²SCAN", "starting_structure": "a guess, made by putting other elements into another crystal's structure, and relaxing or resizing it with learned potentials"}, "ground_state": {"method": "r²SCAN", "program": "our DFT code", "energy_above_hull_meV_per_atom": 0, "magnetic_order": "none"}, "notes_on_the_results": {"notes": ["VASP then ran HSE06 on five of the defect's structures and on the perfect cell, with the atoms held. Those are the states that were stable in r²SCAN or might become so, and the hybrid hasn't tested any other charge. The valence-band top is the perfect cell's highest level, moved by r²SCAN's step from its k-point to the true top, and the gap of 5.7 eV is HSE06's by our DFT code. These values leave out spin–orbit coupling, which hardly changes the ground state's gap.", "The study in r²SCAN has these doubts. At a charge of +2, but for the move of the valence-band top to HSE06's, holes are bound hardly more deeply than in the perfect crystal, if at all, and may lie on the host. So that charge isn't counted. At a charge of −2, but for the move of the conduction-band bottom to HSE06's, electrons are bound hardly more deeply than in the perfect crystal, if at all, and may lie on the host. So that charge isn't counted. Whether a charge more positive than 0 is stable isn't known, since that turns on an energy that this method can't give. Whether a charge more negative than 0 is stable isn't known, since that turns on an energy that this method can't give. The hybrid ran only on its structures, so a level beside a charge of +2 and −2 isn't settled here either.", "As the Fermi level rises through the gap, the defect's charge seems to go from +2 to 0, then −2. (+2/0) isn't settled, and came out 1.13 eV above the valence-band top and 4.60 eV below the conduction-band bottom. It takes more than one electron at once (negative U), and there the charge +1 lies 0.13 eV higher. (0/−2) isn't settled, and came out 5.30 eV above the valence-band top and 0.43 eV below the conduction-band bottom. It takes more than one electron at once (negative U), and there the charge −1 lies 0.44 eV higher.", "Counting from the valence-band top, the study from r²SCAN's energies, in the same gap, has (+2/0) at 1.32 eV; (0/−2) at 5.32 eV. Not all of that study's levels are settled.", "At a charge of +2, it has 6 O at 2.23 Å, where Sr had 6 O at 2.64 Å. At a charge of 0, it has 6 O at 2.55 to 2.66 Å, where Sr had 6 O at 2.64 Å. At a charge of −2, it has 4 O at 2.03 to 2.83 Å, where Sr had 6 O at 2.64 Å (of which 2 O are now 2.97 to 3.01 Å away), and lies 0.3 Å off the site, and 2 O atoms have moved 0.6 to 0.7 Å towards the defect's site.", "HSE06 often makes so wide a gap too narrow, by a few tenths of an eV or, in the widest, by over 2 eV, so levels may lie further from one edge or both than is given, and one just inside the true gap may be missed."], "on_the_method": {"known_error": "This sort of defect wasn't checked systematically, but donors' levels deeper than 0.1 eV were 0.3 eV from measured ones on average, and anion vacancies' 0.5 eV."}}, "run_times": {"this_property": ["Our DFT code, r²SCAN single point (28 atoms, 48 k-points): 28 s on 4 vCPUs (Intel Xeon).", "Our DFT code, HSE06 single point with band energies (28 atoms, 18 k-points, bands at 1 k-point): 35 s on 16 vCPUs (AMD EPYC).", "Our DFT code, r²SCAN single point with band energies (28 atoms, 75 k-points, bands at 4 k-points): 21 s on 4 vCPUs (Intel Xeon).", "Our DFT code, r²SCAN DFPT Γ-point phonons, permittivity and Born charges with their ground state (28 atoms, 48 k-points, further k-points of its own for the field's response): 81 s on 16 vCPUs (AMD EPYC).", "pydefect, finite-size charge corrections, 22 runs: 2 to 4 s each on 4 vCPUs (AMD EPYC), summing to 54 s.", "Its runs, timed or not, include those on the perfect crystal, and the semilocal search for the defect's structures."]}}